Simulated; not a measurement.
{"formula": "Ti3Sn", "space_group": "Pm-3n", "property": "orbital make-up of the electronic states", "method": {"name": "r²SCAN, with Löwdin's projections of the states", "program": "our DFT code", "known_error": "In our tests on 61 crystals, our DFT code and VASP agreed within 0.05 eV on a centre and 1 point on a share nine times in ten, but another choice of orbitals often changes a share by 10 to 60% of itself, and typically moves a centre by 0.1 eV, or by 0.3 for an early metal's d and 0.7 for a metal's p."}, "notes": ["Our DFT code projects the states on free atoms' orbitals, made orthogonal by Löwdin's method, and our own script averages over energy, so counts and shares are approximate.", "A shell's centre is the mean energy of the middle 80% of its filled states, over all its element's atoms, and its marks are the means around their 10% and 90% points. Its count includes its share of the bonds, so a formally empty shell has one too.", "Energies are from the Fermi level, and states are counted down to −17 eV. A shell may have gaps between its marks, so its centre is a mean and needn't be a level. Weight in a distant band can pull a mark far out, and the centre too.", "Densities of states are of both spins, and are converged to about 5%, except beside narrow peaks and in dips. Those at the Fermi level are averaged over about 0.1 eV, so beside a steep edge they take in its tail.", "The rest of the states lies in shells that aren't named, such as most elements' outer s, or in no orbital, as between the atoms. Most metals' empty p shells aren't projected on, so their neighbours' counts and shares take in part of that weight.", "These states are calculated without spin–orbit coupling, which would split Sn 5p.", "The remaining notes are on the crystal's structure and ground state.", "r²SCAN can give a metal moments that are too large, or that the real one lacks, and can choose the wrong order."], "structure": {"cell": {"a": 5.269}, "sites": [["Ti", "6c", 0.25, 0, 0.5], ["Sn", "2a", 0, 0, 0]], "relaxed_in": "r²SCAN", "starting_structure": "a calculated one from the Alexandria database"}, "values": {"filled_shells": {"Ti 3d": {"electrons_per_atom": 2.9, "centre_eV": -1.39, "lower_mark_eV": -3.4, "upper_mark_eV": -0.3}, "Sn 5s": {"electrons_per_atom": 1.4, "centre_eV": -8.34, "lower_mark_eV": -9.0, "upper_mark_eV": -6.2}, "Sn 5p": {"electrons_per_atom": 3.4, "centre_eV": -3.08, "lower_mark_eV": -4.6, "upper_mark_eV": -1.5}}, "states_at_the_fermi_level_per_eV_per_atom": 0.61, "mean_states_per_eV_per_atom_in_ranges_from_the_fermi_level": {"−1.5 to 0 eV": 1.02, "−0.3 to 0 eV": 0.73, "0 to 0.3 eV": 0.76, "0 to 1.5 eV": 1.02}, "shares_at_the_fermi_level_percent": {"Ti 3d": 88, "Sn 5p": 4, "the rest": 8}, "states_at_the_fermi_level_per_eV_per_atom_of_its_element": {"Ti 3d": 0.71, "Sn 5s": 0.009, "Sn 5p": 0.1}}, "ground_state": {"method": "r²SCAN", "program": "our DFT code", "energy_above_hull_meV_per_atom": 0, "magnetic_order": "ferromagnetic"}, "notes_on_the_results": {"notes": ["Within 1.5 eV of the Fermi level the density of states, per eV and atom and averaged over about 0.1 eV, is highest (1.50) at +0.90 eV. Within 1.5 eV of the Fermi level it is lowest (0.57) at −0.10 eV."]}, "run_times": {"this_property": ["Our DFT code, r²SCAN single point with density of states (8 atoms, 7×7×7 k-mesh, 13×13×13 k-mesh for the density of states, spin-polarised): 24 s on 16 vCPUs (AMD EPYC)."]}}